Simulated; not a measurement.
{"material": "amorphous La₈₅Ta₉Hf₆ oxide", "nominal_atomic_percent": {"Hf": 2.29, "La": 32.44, "O": 61.83, "Ta": 3.44}, "how_its_cells_were_made": "The learned potential PET-MAD-S 1.6 cooled 6 melts of about 100 atoms (starting temperature 3500 to 4200 K) at 79 to 730 K/ps, with its pressure corrected to DFT's, to 45% of their starting temperature, and then to 300 K in a few ps. VASP, in r²SCAN+rVV10 without spin, then relaxed each glass's atoms and volume at 0 K. Springs kept the hot anions from pairing. So fast a quench leaves more disorder than a real glass has, and the composition may really crystallise or unmix.", "cells": 6, "density": {"method": "The volume that VASP's r²SCAN+rVV10 gave after the learned potential's quench.", "known_error": "It was 4% from the measured density (root mean square) in 45 oxide glasses and dense films.", "g_per_cm3": 6.55}, "thermal_conductivity": {"method": "Calculated by the harmonic theory of Allen and Feldman, in r²SCAN+rVV10 without spin, by our plane-wave PAW DFT code. That relaxed each cell's atoms again at its volume, to 0.003 eV/Å, and found its force constants by perturbation theory, at 500 eV and Γ. They were interpolated to 4×4×4 wavevectors, with the long-ranged forces of the Born charges. A mode's diffusivity sums its couplings to the others by the heat flux, and we gave that sum's delta function a Gaussian's standard deviation of 0.8 to 0.84 meV, which is four spacings of the lower half of the modes. The modes have Bose–Einstein statistics, and the structure is frozen at every temperature. Anharmonicity, the long free paths of sound waves, any electrons' heat and a film's interfaces are left out.", "known_error": "It usually reads low, and it failed its check on films. For about 55 bulk oxide glasses at room temperature, it gave a median 0.8 of the measured value, and 0.65 to 1.1 for eight in ten. About a quarter of those were measured as diffusivities, which we multiplied by our own heat capacities. For 19 oxide and nitride films the median was 0.8 too, but that range was 0.5 to 1.6, and it predicted the changes between one laboratory's films no better than assuming none. In–Zn and In–Ga–Zn oxides read 0.45 to 0.75, and no oxide of Hf or Zr could be checked. Other temperatures are nearly unchecked, and the cold values can be much lower still, as Si₃N₄'s was at 100 K.", "numerical_tests": "In tests on three to fourteen oxide cells each, other k-points, a higher cutoff or HSE06 moved the value at 300 K by under 2%. Twice the atoms moved Al₂O₃'s by 2%, and SiO₂'s by −1 ± 8%. VASP's force constants, with our own sum, agreed within 3% in two cells.", "cautions": ["Some of these results are doubtful; see the notes after them."], "at_300_k_w_per_m_k": 0.703, "its_standard_error_over_the_cells": 0.01, "by_cell_at_300_k_w_per_m_k": {"1": 0.771, "2": 0.667, "3": 0.696, "4": 0.712, "5": 0.684, "6": 0.689}, "thermal_diffusivity_at_300_k_mm2_per_s": 0.334, "by_temperature_w_per_m_k": {"100 K": 0.418, "150 K": 0.54, "200 K": 0.619, "250 K": 0.669, "300 K": 0.703, "400 K": 0.742, "500 K": 0.763, "600 K": 0.774}, "notes_on_the_results": {"cautions": ["In cells 2, 3 and 6, some interpolated modes away from Γ are imaginary, and are left out."]}}, "minimum_thermal_conductivity": {"method": "Cahill and Pohl's formula, for comparison, with the speeds of sound from Voigt's averages of VASP's r²SCAN+rVV10 elastic constants. For those a learned potential proposed how the ions follow a strain.", "known_error": "For about 75 oxides and nitrides, the value at 300 K was a median 1.0 times the measured one, and 0.7 to 1.6 for eight in ten. Such cells' Young's moduli average about a fifth under the measured ones, so the speeds are probably a tenth low.", "longitudinal_and_transverse_speeds_km_per_s": [4.33, 2.16], "at_300_k_w_per_m_k": 0.69, "at_high_temperature_w_per_m_k": 0.74}, "thermodynamics": {"method": "Our harmonic sums over the same r²SCAN+rVV10 modes of our DFT code, at constant volume.", "known_error": "They weren't checked against measurements. They leave out anharmonicity, expansion, the glass transition and the configurational entropy.", "heat_capacity_j_per_g_k": {"100 K": 0.164, "150 K": 0.229, "200 K": 0.273, "250 K": 0.302, "300 K": 0.321, "400 K": 0.344, "500 K": 0.357, "600 K": 0.364}, "vibrational_entropy_at_300_k_j_per_k_and_mole_of_atoms": 25.9, "zero_point_energy_mev_per_atom": 51.3}, "vibrations": {"method": "Our sums over the same harmonic r²SCAN+rVV10 modes and Allen–Feldman diffusivities of our DFT code, with the cells pooled. A participation ratio is 1 where all atoms share a mode's energy equally.", "known_error": "They weren't checked against measurements. In four cells of various glasses, VASP's wavenumbers agreed within about 5 cm⁻¹ (root mean square). So small a cell describes the lowest band poorly, and overstates a localised mode's participation ratio.", "columns": ["per cent of the modes", "their mean diffusivity in mm²/s", "per cent of the conductivity at 300 K", "their mean participation ratio at Γ", "per cent of the infrared intensity at Γ, by the Born charges of every cell"], "by_wavenumber_per_cm": {"0 to 50": [3.6, 0.691, 8.9, 0.23, 0.4], "50 to 100": [12.2, 0.461, 19.9, 0.29, 1.7], "100 to 150": [13.1, 0.406, 18.4, 0.32, 4.2], "150 to 200": [11.5, 0.297, 11.4, 0.38, 9.0], "200 to 250": [9.5, 0.232, 7.2, 0.38, 15.9], "250 to 300": [9.9, 0.27, 8.2, 0.34, 25.5], "300 to 350": [9.8, 0.29, 8.3, 0.33, 18.4], "350 to 400": [8.0, 0.262, 5.8, 0.32, 8.8], "400 to 450": [4.8, 0.218, 2.7, 0.27, 3.4], "450 to 500": [4.8, 0.289, 3.3, 0.29, 3.3], "500 to 550": [4.7, 0.297, 3.0, 0.28, 2.8], "550 to 600": [3.5, 0.273, 1.9, 0.21, 2.2], "600 to 650": [1.5, 0.233, 0.6, 0.11, 1.9], "650 to 700": [1.3, 0.127, 0.3, 0.08, 1.0], "700 to 750": [0.7, 0.076, 0.1, 0.05, 1.0], "750 to 800": [0.6, 0.007, 0.0, 0.04, 0.3], "800 to 850": [0.3, 0.004, 0.0, 0.04, 0.1], "850 to 900": [0.1, 0.0, 0.0, 0.04, 0.0]}}, "dielectric_response": {"method": "Perturbation theory in r²SCAN+rVV10 by our DFT code, on a shifted 2×2×2 mesh, with the ions' part from the harmonic modes at Γ. One soft mode can dominate that part in a cell, so these are medians over every cell.", "known_error": "These weren't themselves checked against measurements. In 356 oxide cells both constants were a median 2% above those of a method in VASP, whose static constant erred by about 25% against measured oxides. That one was 1.6 to 1.8 times too high for five of nine films with much La or Zr, and only 0.4 to 0.6 of the four highest measured constants, those of Nb₂O₅, SrTa₂O₆, LaLuO₃ and a bismuth borate.", "electronic_dielectric_constant": 4.19, "static_dielectric_constant": 25.7, "mean_born_charges_e": {"Hf": 4.82, "La": 4.07, "O": -2.62, "Ta": 5.53}}, "notes_on_the_results": {"remarks": ["2 of the 6 melts showed Bragg peaks at first, and ended amorphous only when cooled again, faster."]}, "run_times": ["r²SCAN+rVV10 relaxation, perturbation theory with a field and Allen–Feldman sums in our DFT code, 6 runs (99 to 102 atoms): 722 to 967 s each on 16 vCPUs (AMD EPYC)."]}